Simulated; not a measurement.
{"formula": "Sr2MgZn3", "space_group": "Fmmm", "property": "Bader charges", "method": {"name": "r²SCAN, with Bader's analysis of the density", "program": "our DFT code", "known_error": "In our tests on over 100 crystals, our DFT code's and VASP's mean charges of an element differed by 0.01 e in the median, and by about 0.3 e at most, in perchlorates, where our DFT code's match a calculation with all the electrons."}, "notes": ["Sites are numbered by element in the order of the structure's list, and are given only where an element's atoms differ by 0.05 e or more.", "A Bader charge is not an oxidation state: in a salt it's usually smaller, and in an alloy it also counts how the atoms share the space.", "Our own script averages the atoms' charges, and gives any maximum of the density on a bond between two like atoms of a non-metal or metalloid to those atoms.", "Electrons between the atoms, as in an electride, count as an atom's unless the density has a maximum there."], "structure": {"cell": {"a": 8.655, "b": 9.333, "c": 16.123}, "sites": [["Sr", "8f", 0.25, 0.25, 0.25], ["Sr", "8g", 0.2481, 0, 0], ["Mg", "8i", 0, 0, 0.3333], ["Zn", "8i", 0, 0, 0.1604], ["Zn", "16m", 0, 0.2404, 0.0803]], "relaxed_in": "r²SCAN", "starting_structure": "a calculated one from the Alexandria database"}, "values": {"mean_charges_e": {"Sr": 1.32, "Mg": 0.71, "Zn": -1.11}, "charges_of_unlike_sites_e": {"Zn1": -1.16, "Zn2": -1.09}, "mean_basin_volumes_Å3": {"Sr": 21.9, "Mg": 18.2, "Zn": 33.6}}, "ground_state": {"method": "r²SCAN", "program": "our DFT code", "energy_above_hull_meV_per_atom": 58, "magnetic_order": "none"}, "run_times": {"this_property": ["Our DFT code, r²SCAN single point with Bader charges (12 atoms, 252 k-points): 62 s on 4 vCPUs (Intel Xeon)."]}}